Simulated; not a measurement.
{"formula": "AgGaCr2O8", "space_group": "P-3", "property": "large polarons", "method": {"name": "r²SCAN, by Fröhlich's model and Feynman's solution of it, from the band masses, the Born charges and the vibrations at Γ", "program": "dft", "known_error": "In our tests on six simple semiconductors and halides, the electrons' coupling lay within 20% of the value that follows from measurements in five (listed by Devreese, arXiv:cond-mat/0004497) and was half of it in CuCl (whose measured phonon we took from memory), and holes, edges of d or f bands and compounds of Pb, Bi or Po weren't tested."}, "notes": ["Masses are in electron masses, at the polar phonons' energy from each band edge, and α is the Fröhlich coupling. The model leaves out short-range forces, which can trap a carrier whatever its α.", "Here k is in the reciprocal vectors of the cell that is given.", "The remaining notes are on the crystal's structure and ground state.", "The gap in r²SCAN is typically 20 to 30% too narrow, by our tests."], "caution": "Some of these results are doubtful; see the notes after them.", "values": {"electron_frohlich_coupling": null, "electron_polaron_binding_meV": null, "electron_polaron_mass_m_e": null, "hole_frohlich_coupling": null, "hole_polaron_binding_meV": null, "hole_polaron_mass_m_e": null, "mean_longitudinal_polar_phonon_meV": null}, "structure": {"cell": {"a": 5.405, "c": 6.358}, "sites": [["Ag", "1a", 0, 0, 0], ["Ga", "1b", 0, 0, 0.5], ["Cr", "2d", "1/3", "2/3", 0.2324], ["O", "2d", "1/3", "2/3", 0.9832], ["O", "6g", 0.1434, 0.33, 0.3134]], "relaxed_in": "r²SCAN", "starting_structure": "a calculated one from the Alexandria database"}, "ground_state": {"method": "r²SCAN", "program": "dft", "energy_above_hull_meV_per_atom": 22, "magnetic_order": "none"}, "notes_on_the_results": {"notes": ["A vibration at Γ is imaginary, at 89i cm⁻¹, so the crystal would distort. That vibration's kinetic energy is 92% O.", "ε∞ is 4.26. What follows is for the undistorted crystal, and leaves out any vibration that stays imaginary with the long wave's own field. By the others, 1/ε∞ − 1/ε₀, as a mean over directions, is 0.145. The longitudinal polar modes that screen most lie between 17 and 127 meV. One mean stands for them only roughly. Of all this, only ε∞ counts as a value.", "Electrons, at a point near k = (0.42, −0.4, 0.4): the conductivity mass is 2.8, and α uses ⟨√m⟩² = 3.1. Summed over the polar modes, α is 4.58, and with a mean phonon of 48 meV the length √(ħ/2mω) is 5.1 Å. The polaron is bound by 234 meV, and its mass is 11. With the band's anisotropy, the coupling is taken to add to the polaron's mass as α = 5.07 would in a round band. By direction and band, the masses run from about 1.9 to 8.2 or more, so one mass stands for them only roughly. So heavy a carrier, with so short a length, may really be a small polaron, which this model doesn't describe. None of these numbers for the electrons counts as a value, since the crystal would distort.", "Holes, at M: the conductivity mass is 7.3, and α uses ⟨√m⟩² = 10. Summed over the polar modes, α is 8.44, and with a mean phonon of 48 meV the length √(ħ/2mω) is 2.8 Å. The polaron is bound by 502 meV, and its mass is 1900. With the band's anisotropy, the coupling is taken to add to the polaron's mass as α = 11.82 would in a round band. By direction and band, the masses run from about 3.1 to 65 or more, so one mass stands for them only roughly. The polaron's binding and mass are unsure, since so strongly coupled a carrier may well trap itself and hop, which a large polaron's model doesn't describe. None of these numbers for the holes counts as a value, since the crystal would distort."]}, "run_times": {"this_property": ["r²SCAN DFPT Γ-point phonons, permittivity and Born charges with their ground state (12 atoms, 5×5×5 k-mesh, further k-points of its own for the field's response): 15 s on 16 vCPUs (AMD EPYC).", "r²SCAN single point with band energies, 2 runs (12 atoms, 72 k-points): 4 s (bands at 189 k-points) and 13 s (bands at 393 k-points) on 16 vCPUs.", "r²SCAN single point with band energies, 3 runs (12 atoms, 72 k-points): from 9 s (bands at 1 k-point) to 14 s (bands at 30 k-points) on 4 vCPUs (Intel Xeon), summing to 36 s.", "Together these used 11 vCPU-minutes."]}}